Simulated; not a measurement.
{"formula": "Sn2(PO4)Cl", "space_group": "Ama2", "property": "infrared spectrum", "method": {"name": "r²SCAN, from the harmonic vibrations at Γ and the Born charges", "program": "dft", "known_error": "In our tests of r²SCAN on 200 measured infrared and Raman lines of 41 crystals, half of the frequencies were within 1.6% and nine in ten within 7%, soft ones worst, but no intensity was compared with a measurement."}, "notes": ["By symmetry, the optical modes are 10A2, seen in Raman spectra alone; and 12A1 + 10B1 + 13B2, seen in both Raman and infrared spectra.", "Only a few kinds of bond are examined in naming a mode's motion, so it may also stretch others.", "The lines are at their harmonic, transverse frequencies. Stability away from Γ wasn't calculated. Intensities are areas, averaged over directions and for a mole of the formula as it's written. A relative one has the largest as 100, and is null where symmetry forbids the line. Brackets give the direction of the field that is absorbed. Only the main shares of the kinetic energy are given.", "The values leave out spin–orbit coupling.", "The remaining notes are on the crystal's structure and ground state.", "The gap in r²SCAN is typically 20 to 30% too narrow, by our tests."], "caution": "Some of these results are doubtful; see the notes after them.", "values": {"infrared_active_lines": 35, "strongest_line_cm-1": 921, "its_intensity_km_per_mol": 1211, "total_intensity_km_per_mol": 7175, "highest_polar_longitudinal_frequency_cm-1": 1117, "lines": [{"frequency_cm-1": 34, "symmetry": "A1 (∥ c)", "relative_intensity": 0, "raman_active": true, "kinetic_energy": "Sn 78%"}, {"frequency_cm-1": 42, "symmetry": "B2 (∥ b)", "relative_intensity": 0, "raman_active": true, "kinetic_energy": "Sn 72%, O 18%"}, {"frequency_cm-1": 50, "symmetry": "B1 (∥ a)", "relative_intensity": 4, "raman_active": true, "kinetic_energy": "Sn 84%"}, {"frequency_cm-1": 52, "symmetry": "A2", "relative_intensity": null, "raman_active": true, "kinetic_energy": "Sn 74%, O 17%"}, {"frequency_cm-1": 60, "symmetry": "A2", "relative_intensity": null, "raman_active": true, "kinetic_energy": "Sn 96%"}, {"frequency_cm-1": 63, "symmetry": "B1 (∥ a)", "relative_intensity": 19, "raman_active": true, "kinetic_energy": "Cl 54%, Sn 42%"}, {"frequency_cm-1": 83, "symmetry": "A2", "relative_intensity": null, "raman_active": true, "kinetic_energy": "Sn 78%, Cl 17%"}, {"frequency_cm-1": 85, "symmetry": "B2 (∥ b)", "relative_intensity": 16, "raman_active": true, "kinetic_energy": "O 65%, Cl 20%", "motion": "turns PO₄ groups"}, {"frequency_cm-1": 91, "symmetry": "B1 (∥ a)", "relative_intensity": 1, "raman_active": true, "kinetic_energy": "Cl 71%, Sn 24%"}, {"frequency_cm-1": 93, "symmetry": "A1 (∥ c)", "relative_intensity": 1, "raman_active": true, "kinetic_energy": "O 92%", "motion": "turns PO₄ groups"}, {"frequency_cm-1": 95, "symmetry": "B1 (∥ a)", "relative_intensity": 0, "raman_active": true, "kinetic_energy": "Sn 60%, Cl 33%"}, {"frequency_cm-1": 108, "symmetry": "B2 (∥ b)", "relative_intensity": 2, "raman_active": true, "kinetic_energy": "Cl 81%"}, {"frequency_cm-1": 116, "symmetry": "B2 (∥ b)", "relative_intensity": 15, "raman_active": true, "kinetic_energy": "Cl 71%, O 24%"}, {"frequency_cm-1": 121, "symmetry": "A2", "relative_intensity": null, "raman_active": true, "kinetic_energy": "Cl 81%, Sn 16%"}, {"frequency_cm-1": 125, "symmetry": "A1 (∥ c)", "relative_intensity": 9, "raman_active": true, "kinetic_energy": "Cl 87%"}, {"frequency_cm-1": 157, "symmetry": "B1 (∥ a)", "relative_intensity": 5, "raman_active": true, "kinetic_energy": "O 66%, P 15%"}, {"frequency_cm-1": 161, "symmetry": "A1 (∥ c)", "relative_intensity": 3, "raman_active": true, "kinetic_energy": "Sn 84%"}, {"frequency_cm-1": 164, "symmetry": "A2", "relative_intensity": null, "raman_active": true, "kinetic_energy": "O 83%", "motion": "turns PO₄ groups"}, {"frequency_cm-1": 168, "symmetry": "B2 (∥ b)", "relative_intensity": 4, "raman_active": true, "kinetic_energy": "Sn 70%"}, {"frequency_cm-1": 184, "symmetry": "A1 (∥ c)", "relative_intensity": 12, "raman_active": true, "kinetic_energy": "O 65%, Sn 21%", "motion": "shifts PO₄ groups"}, {"frequency_cm-1": 186, "symmetry": "B2 (∥ b)", "relative_intensity": 6, "raman_active": true, "kinetic_energy": "O 61%, Sn 23%", "motion": "shifts PO₄ groups"}, {"frequency_cm-1": 189, "symmetry": "B1 (∥ a)", "relative_intensity": 4, "raman_active": true, "kinetic_energy": "O 85%", "motion": "turns PO₄ groups"}, {"frequency_cm-1": 201, "symmetry": "A2", "relative_intensity": null, "raman_active": true, "kinetic_energy": "O 83%", "motion": "turns PO₄ groups"}, {"frequency_cm-1": 235, "symmetry": "A1 (∥ c)", "relative_intensity": 14, "raman_active": true, "kinetic_energy": "O 45%, Sn 39%, P 16%", "motion": "shifts PO₄ groups"}, {"frequency_cm-1": 239, "symmetry": "B2 (∥ b)", "relative_intensity": 9, "raman_active": true, "kinetic_energy": "O 44%, Sn 40%, P 15%", "motion": "shifts PO₄ groups"}, {"frequency_cm-1": 302, "symmetry": "B1 (∥ a)", "relative_intensity": 31, "raman_active": true, "kinetic_energy": "O 81%", "motion": "turns PO₄ groups"}, {"frequency_cm-1": 353, "symmetry": "A2", "relative_intensity": null, "raman_active": true, "kinetic_energy": "O 64%, P 19%, Sn 17%", "motion": "stretches Sn–O"}, {"frequency_cm-1": 407, "symmetry": "A2", "relative_intensity": null, "raman_active": true, "kinetic_energy": "O 100%", "motion": "bends PO₄ groups"}, {"frequency_cm-1": 408, "symmetry": "B1 (∥ a)", "relative_intensity": 0, "raman_active": true, "kinetic_energy": "O 99%", "motion": "bends PO₄ groups"}, {"frequency_cm-1": 420, "symmetry": "A1 (∥ c)", "relative_intensity": 9, "raman_active": true, "kinetic_energy": "O 99%", "motion": "bends PO₄ groups"}, {"frequency_cm-1": 421, "symmetry": "B2 (∥ b)", "relative_intensity": 1, "raman_active": true, "kinetic_energy": "O 99%", "motion": "bends PO₄ groups"}, {"frequency_cm-1": 517, "symmetry": "A1 (∥ c)", "relative_intensity": 6, "raman_active": true, "kinetic_energy": "O 67%, P 32%", "motion": "bends PO₄ groups"}, {"frequency_cm-1": 517, "symmetry": "B2 (∥ b)", "relative_intensity": 4, "raman_active": true, "kinetic_energy": "O 67%, P 32%", "motion": "bends PO₄ groups"}, {"frequency_cm-1": 542, "symmetry": "B2 (∥ b)", "relative_intensity": 3, "raman_active": true, "kinetic_energy": "O 68%, P 32%", "motion": "bends PO₄ groups"}, {"frequency_cm-1": 542, "symmetry": "A1 (∥ c)", "relative_intensity": 3, "raman_active": true, "kinetic_energy": "O 68%, P 31%", "motion": "bends PO₄ groups"}, {"frequency_cm-1": 604, "symmetry": "B1 (∥ a)", "relative_intensity": 25, "raman_active": true, "kinetic_energy": "O 77%, P 22%", "motion": "bends PO₄ groups"}, {"frequency_cm-1": 627, "symmetry": "A2", "relative_intensity": null, "raman_active": true, "kinetic_energy": "O 86%", "motion": "bends PO₄ groups"}, {"frequency_cm-1": 921, "symmetry": "B2 (∥ b)", "relative_intensity": 100, "raman_active": true, "kinetic_energy": "O 57%, P 43%", "motion": "stretches P–O antisymmetrically"}, {"frequency_cm-1": 921, "symmetry": "A1 (∥ c)", "relative_intensity": 40, "raman_active": true, "kinetic_energy": "O 57%, P 43%", "motion": "stretches P–O antisymmetrically"}, {"frequency_cm-1": 951, "symmetry": "A1 (∥ c)", "relative_intensity": 11, "raman_active": true, "kinetic_energy": "O 89%", "motion": "stretches P–O"}, {"frequency_cm-1": 953, "symmetry": "B2 (∥ b)", "relative_intensity": 7, "raman_active": true, "kinetic_energy": "O 90%", "motion": "stretches P–O"}, {"frequency_cm-1": 1009, "symmetry": "A1 (∥ c)", "relative_intensity": 82, "raman_active": true, "kinetic_energy": "O 70%, P 30%", "motion": "stretches P–O antisymmetrically"}, {"frequency_cm-1": 1011, "symmetry": "B2 (∥ b)", "relative_intensity": 45, "raman_active": true, "kinetic_energy": "O 69%, P 31%", "motion": "stretches P–O antisymmetrically"}, {"frequency_cm-1": 1063, "symmetry": "B1 (∥ a)", "relative_intensity": 98, "raman_active": true, "kinetic_energy": "O 57%, P 43%", "motion": "stretches P–O antisymmetrically"}, {"frequency_cm-1": 1115, "symmetry": "A2", "relative_intensity": null, "raman_active": true, "kinetic_energy": "O 58%, P 42%", "motion": "stretches P–O antisymmetrically"}]}, "structure": {"cell": {"a": 13.34, "b": 8.904, "c": 4.81}, "sites": [["Sn", "8c", 0.111, 0.1964, 0], ["P", "4b", 0.25, 0.3658, 0.4838], ["O", "4b", 0.25, 0.0404, 0.977], ["O", "4b", 0.25, 0.3133, 0.1748], ["O", "8c", 0.1546, 0.3076, 0.6228], ["Cl", "4a", 0, 0, 0.5882]], "relaxed_in": "r²SCAN", "starting_structure": "a calculated one from the Materials Project"}, "ground_state": {"method": "r²SCAN", "program": "dft", "energy_above_hull_meV_per_atom": 0, "magnetic_order": "none"}, "notes_on_the_results": {"notes": ["The second strongest line, at 1063 cm⁻¹, is 98% as strong as the strongest, so a small error could make them change places.", "The Born charges, as means over directions and each element's atoms, are 3.34 for Sn, 4.19 for P, −2.24 for O and −1.89 for Cl. A line's dipole needn't follow from the mean Born charges, since their principal values run from −3.75 to −0.85 for O and from −2.67 to −1.33 for Cl."]}, "run_times": {"this_property": ["r²SCAN DFPT Γ-point phonons, permittivity and Born charges with their ground state (16 atoms, 30 k-points, further k-points of its own for the field's response): 40 s on 16 vCPUs (AMD EPYC).", "r²SCAN DFPT Γ-point phonons with their ground state (16 atoms, 120 k-points): 64 s on 16 vCPUs (AMD EPYC).", "Together these used 28 vCPU-minutes."]}}